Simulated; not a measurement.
{"film": "amorphous InGaZnO₄ (cooled at 3 K/ps)", "defect": "one added H", "method": "Plane-wave PAW DFT in VASP 6.6.1, with the potentials In_d, Ga_d_GW, Zn, O and H, at 450 eV, in a periodic amorphous cell of about 72 metal atoms, made self-consistent at the one k-point (¼, ¼, ¼). Each run begins with a rough one in PBEsol, which in a charged cell gives a BRMIX warning, as it starts from neutral atoms. Every run is a single point at a structure that r²SCAN relaxed in our DFT code, in a cell that a learned potential had quenched. A defect's structure is a minimum from a search about one site. It needn't be the lowest there, nor its charge the stable one. The cell has one defect for about 100 O, and a uniform background cancels any charge. Its O are matched to the perfect film's by the least movement, which also names any vacant site, and a distance from the defect is from the nearest of that site and its H. r²SCAN and LAK are meta-GGAs, and HSE06 is a screened hybrid. A quadrupole coupling, as NMR sees it, is C_Q = eQV_zz/h, where V_zz is the largest principal value in size of the electric field gradient at the nucleus, with the atoms at rest and no spin. η is that tensor's asymmetry, from 0 to 1, and near 1 the sign of C_Q means little. Q is 2.85783 for ²H, −25.58 for ¹⁷O, 772 for ¹¹⁵In, 107 for ⁷¹Ga and 122 for ⁶⁷Zn, in mb (Pyykkö, Mol. Phys. 116, 1328, 2018), the last good to 8%. The cores are frozen, so their polarisation is left out. The atoms described are any H, any hydroxyl's O, the nearest metal to any H on metal and, where electrons are trapped, the nearby metal or pair of metals whose spheres gain most s electrons in r²SCAN. Beside an H, those must also match the metals that hold the electrons in our DFT code. If that leaves no O or no metal, the most changed one is added, which is that within 4 Å whose 1s level the defect moves most, up or down. In, Ga and Zn count as bonded to O within 2.65, 2.35 and 2.5 Å, and to H within 2.45, 2.2 and 2.25, and H to O within 1.3.", "film's_making": "The film is modelled by 8 cubic, periodic and stoichiometric cells of 168 atoms, with no surface and no hydrogen of their own. A learned potential cooled each from a melt, at 3 K/ps from 1,900 to 700 K, at no pressure. r²SCAN relaxed the cells to zero pressure, though a cube keeps a shear stress of about 1 GPa, and aged them: it put a vacancy (neutral, and +2) or a proton at each O, or a hydride beside each metal atom, relaxed, undid that and relaxed again, and kept any form that was over 0.04 eV lower with no O–O or metal–metal bond. A wider search can still find lower ones. A sputtered or ALD film isn't made so, and its structure may differ.", "known_errors": "Against PySCF's r²SCAN with all electrons in 11 small molecules, the gradients at In, Ga and Zn were on average 10 to 12% too small with the usual potentials, and 2 to 4% with semicore ones, which free the next s and p shells. With either they were about 4% too small at O, and 3% too large at H. In four cells of amorphous InGaZnO₄, semicore potentials raised In's by 10%, Ga's by 9% and Zn's by 4%. No value here is corrected for that. In five defects' cells with the usual potentials, a cutoff of 600 eV or four k-points moved an element's in r²SCAN by under 1% on average. No larger cell was tried, and no second code has repeated a film.", "lab_check": "Against seven measured couplings of Zn, Ga and O in crystalline oxides and hydroxides, r²SCAN's median miss was 20%, which misses our bar of 15%, LAK's 20% and HSE06's 18%. r²SCAN's were 20 to 26% too small at three Ga, 43% at the one Zn, and up to 17% too large at three O. With semicore potentials, which we tried afterwards, its median miss was 18%. We found none at In or H, or in a film.", "series": "Quadrupole couplings: added H atoms in amorphous InGaZnO₄ (cooled at 3 K/ps)", "cell": {"name": "cell 4, site 98", "atoms_with_no_defect": "In24 Ga24 Zn24 O96", "side_Å": 12.76, "film's_density_g/cm³": 5.88}, "charge": "+1", "hydrogen_is": "a hydroxyl", "atoms_within_4_Å_of_the_defect_or_described_below,_by_their_numbers_in_this_cell,_xyz_in_Å": "H 168: 0.00 0.00 0.00; O 94: 0.25 0.56 0.76; O 82: -1.25 -0.86 -0.99; Ga 42: -1.63 0.88 -1.73; Ga 31: -2.39 -0.74 0.45; In 1: 2.34 0.75 1.06; In 7: -1.06 2.22 1.10; O 95: -2.54 1.04 -0.04; O 80: 0.37 -2.75 0.75; O 98: -1.82 -0.77 2.17; In 5: 0.04 -1.43 2.59; O 107: -0.78 2.60 -1.24; O 164: 2.73 -1.23 -0.22; In 8: -0.37 -2.71 -1.50; O 141: 1.17 -1.59 -2.48; O 159: 2.24 2.22 -0.65; O 106: 1.88 -0.52 2.66; O 109: -0.34 0.88 -3.19; In 9: 1.08 2.19 -2.41; Ga 41: 2.19 -2.85 0.50; Ga 28: 2.99 -1.26 -2.08; O 162: -0.63 1.88 3.42", "nuclei": [{"nucleus": "²H of atom 168", "is": "a hydroxyl's H", "neighbours_(and_how_many_O_each_metal_has)": "nearest O at 0.980 and 1.81 Å; its O has In at 2.12 Å (6 O), In at 2.14 Å (6 O)", "C_Q_MHz": {"r²SCAN": 0.243, "LAK": 0.242, "HSE06": 0.244}, "η": {"r²SCAN": 0.05, "LAK": 0.06, "HSE06": 0.05}}, {"nucleus": "¹⁷O of atom 94", "is": "a hydroxyl's O", "neighbours_(and_how_many_O_each_metal_has)": "In at 2.12 Å (6 O), In at 2.14 Å (6 O); H at 0.980 Å", "from_the_defect_Å": 0.98, "in_the_perfect_film": "In at 2.05 Å (6 O), In at 2.06 Å (6 O), In at 2.34 Å (6 O)", "moved_from_there_Å": 0.16, "in_the_perfect_film_in_r²SCAN": {"C_Q_MHz": 3.52, "η": 0.48}, "C_Q_MHz": {"r²SCAN": -5.93, "LAK": -6.21, "HSE06": -5.91}, "η": {"r²SCAN": 0.83, "LAK": 0.72, "HSE06": 0.89}}, {"nucleus": "¹¹⁵In of atom 7", "is": "the most changed metal within 4 Å", "neighbours": "O at 2.07, 2.08, 2.14, 2.21, 2.38 and 2.38 Å; nearest metal Zn at 3.07 Å", "from_the_defect_Å": 2.69, "in_the_perfect_film": "O at 2.05, 2.10, 2.10, 2.22, 2.42 and 2.43 Å; nearest metal Zn at 3.11 Å", "moved_from_there_Å": 0.13, "in_the_perfect_film_in_r²SCAN": {"C_Q_MHz": 304, "η": 0.59}, "C_Q_MHz": {"r²SCAN": 291, "LAK": 289, "HSE06": 304}, "η": {"r²SCAN": 0.28, "LAK": 0.28, "HSE06": 0.28}}], "other_atoms_within_4_Å": {"columns": "the atom (and its neighbours), its distance from the defect in Å, C_Q in MHz in the perfect film in r²SCAN, the same here in r²SCAN, LAK and HSE06, and η here in r²SCAN", "rows": ["O 82 (InGa2, was In2Ga2) 1.81 -2.10 3.57 3.34 3.76 0.66", "Ga 42 (5 O) 2.53 14.9 -10.8 -10.9 -11.0 0.84", "Ga 31 (4 O) 2.54 27.4 21.5 21.4 22.3 0.73", "In 1 (6 O) 2.68 -325 248 245 259 0.95", "O 95 (InGa2Zn) 2.74 1.93 1.55 1.47 1.58 0.73", "O 80 (In2GaZn) 2.87 2.57 2.55 2.46 2.66 0.70", "O 98 (InGaZn) 2.93 5.48 5.19 4.82 5.41 0.17", "In 5 (5 O, was 6 O) 2.96 -358 -306 -304 -323 0.17", "O 107 (In2Ga2) 2.98 2.67 2.36 2.29 2.38 0.93", "O 164 (InGa2Zn) 3.00 3.52 3.38 3.20 3.54 0.41", "In 8 (6 O) 3.12 246 280 279 293 0.23", "O 141 (In2Ga) 3.17 5.68 5.68 5.33 5.93 0.31", "O 159 (In3Zn) 3.22 -2.22 2.59 2.42 2.74 0.95", "O 106 (In3) 3.30 3.91 4.75 4.38 5.02 0.47", "O 109 (In3Ga) 3.33 1.38 1.22 1.18 1.25 0.71", "In 9 (5 O) 3.43 295 309 305 327 0.24", "Ga 41 (4 O) 3.63 16.6 15.2 15.3 15.7 0.66", "Ga 28 (5 O) 3.86 -18.2 -19.9 -20.2 -20.7 0.52", "O 162 (In2Ga2) 3.95 -3.80 3.95 3.71 4.12 0.84"]}, "run_times": ["r²SCAN ground state, with core levels and field gradients, in VASP, 2 runs (168 to 169 atoms): 598 to 926 s each on 16 vCPUs (AMD EPYC).", "LAK ground state, with core levels and field gradients, in VASP (169 atoms): 747 s on 16 vCPUs (AMD EPYC).", "HSE06 ground state, with core levels and field gradients, in VASP (169 atoms): 4,555 s on 16 vCPUs (AMD EPYC)."]}